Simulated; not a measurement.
{"formula": "CsH2BrF8", "space_group": "C2/m", "property": "Bader charges", "method": {"name": "r²SCAN, with Bader's analysis of the density", "program": "our DFT code", "known_error": "In our tests on over 100 crystals, our DFT code's and VASP's mean charges of an element differed by 0.01 e in the median, and by about 0.3 e at most, in perchlorates, where our DFT code's match a calculation with all the electrons."}, "notes": ["Sites are numbered by element in the order of the structure's list, and are given only where an element's atoms differ by 0.05 e or more.", "A Bader charge is not an oxidation state: in a salt it's usually smaller, and in an alloy it also counts how the atoms share the space.", "Our own script averages the atoms' charges, and gives any maximum of the density on a bond between two like atoms of a non-metal or metalloid to those atoms.", "The remaining notes are on the crystal's structure and ground state.", "The gap of a halide in r²SCAN is typically 25 to 35% too narrow, by our tests."], "values": {"mean_charges_e": {"Cs": 0.96, "H": 0.75, "Br": 2.41, "F": -0.61}, "charges_of_unlike_sites_e": {"F1": -0.55, "F2": -0.78, "F3": -0.55}, "mean_basin_volumes_Å3": {"Cs": 37.0, "H": 1.1, "Br": 9.1, "F": 16.6}}, "structure": {"cell": {"a": 8.936, "b": 5.573, "c": 8.315, "beta": 103.93}, "sites": [["Cs", "2a", 0, 0, 0], ["H", "4i", 0.2964, 0, 0.7515], ["Br", "2c", 0, 0, 0.5], ["F", "4i", 0.2194, 0, 0.5547], ["F", "4i", 0.3219, 0, 0.8694], ["F", "8j", 0.0043, 0.2337, 0.6626]], "relaxed_in": "r²SCAN", "starting_structure": "a calculated one from the Alexandria database"}, "ground_state": {"method": "r²SCAN", "program": "our DFT code", "energy_above_hull_meV_per_atom": 32, "magnetic_order": "none"}, "notes_on_the_results": {"notes": ["The basins leave out 10% of the cell, where the density is under 0.001 electrons per bohr³."]}, "run_times": {"this_property": ["Our DFT code, r²SCAN single point with Bader charges (12 atoms, 196 k-points): 22 s on 4 vCPUs (Intel Xeon)."]}}